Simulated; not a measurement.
{"formula": "Ni8RuS8", "space_group": "Fm-3m", "property": "electric field gradients and quadrupole couplings", "method": {"name": "r²SCAN", "program": "our DFT code", "known_error": "In our tests on 74 crystals, none a known magnet or with a U, 83 quadrupole couplings lay typically 10% from the measured ones, but small ones can be far off, and in four salts with nearly degenerate d orbitals Fe's Mössbauer splittings were mostly 1.6 to 3 times too large."}, "notes": ["The gradients are for atoms at rest. Vzz is the tensor's principal value of largest size. A coupling is the size of eQVzz/h, for the isotope's tabulated quadrupole moment Q (Stone, IAEA, INDC(NDS)-0833, 2021). A site's number counts its element's sites in the structure's order.", "The gradient at Ni is less sure than the known error says. In our repeats of gradients over 0.3 × 10²¹ V/m² that passed our other checks, our DFT code's and VASP's sizes differed by over a quarter at 17 of 48 sites of Ni and 12 of 44 of Ir, against 4% of all others.", "The gradients are those of the magnetic state, whose order, uneven filling of the orbitals or slight distortion can give a site a gradient or an asymmetry that the structure's symmetry forbids. Where it makes a site's atoms differ, the largest is given. An NQR line leaves out the hyperfine field of that order, which would split it."], "caution": "Some of these results are doubtful; see the notes after them.", "values": {"sites": {"Ni": {"Vzz_1e21_V_per_m2": -5.06, "asymmetry": 0.0, "isotope": "61Ni", "quadrupole_coupling_size_MHz": 19.8, "highest_NQR_line_MHz": 9.91}, "Ru": {"Vzz_1e21_V_per_m2": 0.0}, "S1": {"Vzz_1e21_V_per_m2": 0.0}, "S2": {"Vzz_1e21_V_per_m2": -0.09, "asymmetry": 0.0, "Vzz_axis": "along ⟨100⟩ (towards a neighbouring Ru)", "isotope": "33S", "quadrupole_coupling_size_MHz": 0.151, "highest_NQR_line_MHz": 0.076}}}, "structure": {"cell": {"a": 9.94}, "sites": [["Ni", "32f", 0.3737, 0.3737, 0.3737], ["Ru", "4a", 0, 0, 0], ["S", "8c", 0.25, 0.25, 0.25], ["S", "24e", 0.2401, 0, 0]], "relaxed_in": "r²SCAN", "starting_structure": "a guess, made by putting other elements into another crystal's structure, and relaxing or resizing it with learned potentials"}, "ground_state": {"method": "r²SCAN", "program": "our DFT code", "energy_above_hull_meV_per_atom": 0, "magnetic_order": "ferromagnetic", "kind_of_order_is_decided_in_this_method": false}, "notes_on_the_results": {"notes": ["At S2, a coarser mesh of k-points changes the gradient by 26%.", "By Löwdin's projections, S2's p orbital along the axis of Vzz holds 1.52 electrons, and the two across it 1.52 each on average. These counts move charge from anions to cations, so they compare only between sites with like neighbours, and to about 0.03 electron. In our tests an imbalance of under 0.2 electron followed the gradient poorly.", "At Ni, a coarser mesh of k-points may change the gradient by up to a quarter, or by 0.04 × 10²¹ V/m² where it is small.", "The remaining notes are on the crystal's structure and ground state.", "The magnetic order is undecided, since the lowest states are too close to rank with confidence. DFT often gives a metal weak moments that the real one lacks, so this one's may not be real."]}, "run_times": {"this_property": ["Our DFT code, r²SCAN single point with electric field gradients, 2 runs (17 atoms, spin-polarised): 17 s (7×7×7 k-mesh) and 29 s (9×9×9 k-mesh) on 16 vCPUs (AMD EPYC).", "Our DFT code, r²SCAN single point (17 atoms, 432 k-points, spin-polarised): 25 s on 16 vCPUs (AMD EPYC).", "Together these used 19 vCPU-minutes."]}}